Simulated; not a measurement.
{"formula": "Sc8NSe3S3", "space_group": "R-3m", "property": "plasma frequency and Fermi velocity", "method": {"name": "r²SCAN", "program": "The DFT code and BoltzTraP2 26.3.1", "known_error": "In our tests on 28 metals, its plasma frequencies missed the measured ones by 13% in the median and were mostly too high, most of all in the magnets Fe and FeSn, at 1.7 and 2.6 times the measured."}, "notes": ["BoltzTraP2 interpolated the bands from 85 irreducible k-points. The sums over the Fermi surface are at 300 K, without spin–orbit coupling. The plasma frequency is Drude's, unscreened. All electrons are taken to have one mean free path λ, which isn't calculated. Correlations that make electrons heavier are left out."], "values": {"plasma_frequency_eV": 2.24, "rms_fermi_velocity_1e5_m_per_s": 2.98, "resistivity_times_mean_free_path_1e-16_ohm_m2": 31.9, "lowest_plasma_frequency_eV": 1.49, "highest_plasma_frequency_eV": 2.53, "resistivity_times_mean_free_path_along_best_axis_1e-16_ohm_m2": 25.1, "resistivity_times_mean_free_path_along_worst_axis_1e-16_ohm_m2": 69.0}, "structure": {"cell": {"a": 7.339, "c": 18.493}, "sites": [["Sc", "6c", 0, 0, 0.2604], ["Sc", "18h", 0.1485, 0.8515, 0.0682], ["N", "3a", 0, 0, 0], ["Se", "9d", 0.5, 0, 0.5], ["S", "9e", 0.5, 0, 0]], "relaxed_in": "r²SCAN", "starting_structure": "a calculated one from the Alexandria database"}, "ground_state": {"method": "r²SCAN", "program": "dft", "energy_above_hull_meV_per_atom": 95, "magnetic_order": "none"}, "notes_on_the_results": {"notes": ["The plasma frequency is 2.53 eV in the ab plane and 1.49 along c, with a root mean square of 2.24. On their own k-mesh, these sums have 0.41 states per eV and atom at the Fermi level.", "The resistivity times λ is 25.1 × 10⁻¹⁶ Ω m² in the ab plane and 69.0 along c, with a harmonic mean of 31.9."]}, "run_times": {"this_property": ["r²SCAN single point with band energies, 3 runs (15 atoms, 196 k-points): from 7 s (bands at 85 k-points) to 31 s (bands at 320 k-points) on 16 vCPUs (AMD EPYC), summing to 46 s.", "BoltzTraP2, band interpolation and Boltzmann transport, 2 runs (15 atoms, 6 bands): 2 s (40 irreducible k-points) and 4 s (85 irreducible k-points) on 4 vCPUs (AMD EPYC).", "Together these used 13 vCPU-minutes."]}}